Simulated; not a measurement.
{"formula": "Li3CrO4", "space_group": "P2_12_12_1", "property": "piezoelectric response", "method": {"name": "r²SCAN+U (U = 1 eV on Cr), from the Berry phases and stresses of strained cells, the Born charges and the vibrations at Γ, at 0 K, with those charges from Berry phases, and with the electronic permittivity in HSE06, in its magnetic order", "program": "dft", "known_error": "In our tests of r²SCAN on three crystals like wurtzite, d₃₃ was 2 to 20% from the measured one, and a soft crystal's coefficients, or those whose electrons' and atoms' parts largely cancel, can be much further off; none of those tests was on a magnet."}, "notes": ["Perturbation theory here doesn't take r²SCAN with spin, so the electronic permittivity, on which k² and g rest in part, is HSE06's. In our tests HSE06's electronic permittivity was 5% below the measured one in MnO, and 7 to 25% below PBEsol+U's in four oxides.", "The coefficients are the independent ones of one domain, in Voigt's notation, with x along a and y in the plane of a and b. e is for a held strain, and d for a free crystal. Both change sign in the inverted crystal.", "The remaining notes are on the crystal's structure and ground state.", "r²SCAN+U can choose the wrong magnetic order, or give one to a crystal that really has none.", "With a U, an order of the d orbitals can distort a crystal far more than it really does."], "caution": "Some of these results are doubtful; see the notes after them.", "values": {"largest_longitudinal_e_C_per_m2": 0.02, "largest_longitudinal_d_pC_per_N": 0.2, "largest_shear_d_pC_per_N": 2.4, "size_of_hydrostatic_d_pC_per_N": 0.0, "largest_longitudinal_g_mV_m_per_N": 3.0, "largest_thickness_coupling_k2_percent": 0.0, "largest_shear_thickness_coupling_k2_percent": 0.2, "largest_clamped_film_e31f_C_per_m2": 0.09, "largest_harvesting_figure_GPa": 0.1, "e_C_per_m2": {"e14": 0.08, "e25": -0.07, "e36": -0.06}, "d_pC_per_N": {"d14": 2.4, "d25": -2.0, "d36": -1.5}, "elastic_constants_GPa": {"C11": 81.8, "C12": 47.9, "C13": 44.3, "C22": 116, "C23": 61.9, "C33": 114, "C44": 32.2, "C55": 36.3, "C66": 44.0}}, "structure": {"cell": {"a": 5.026, "b": 6.281, "c": 10.775}, "sites": [["Li", "4a", 0.1872, 0.2465, 0.4156], ["Li", "4a", 0.1926, 0.754, 0.4168], ["Li", "4a", 0.1973, 0.0034, 0.172], ["Cr", "4a", 0.1847, 0.4974, 0.6637], ["O", "4a", 0.1548, 0.9981, 0.8375], ["O", "4a", 0.1993, 0.2818, 0.0896], ["O", "4a", 0.2043, 0.4972, 0.3122], ["O", "4a", 0.2146, 0.7256, 0.0879]], "relaxed_in": "r²SCAN+U (U = 1 eV on Cr)", "starting_structure": "a calculated one from the Materials Cloud three-dimensional crystals database, as copied in the data set Massive Atomic Diversity"}, "ground_state": {"method": "r²SCAN+U", "program": "dft", "energy_above_hull_meV_per_atom": 6, "magnetic_order": "ferromagnetic"}, "notes_on_the_results": {"notes": ["The longitudinal e is largest in size along (x, y, z) = (0.58, 0.58, 0.58), at −0.02 C/m². Of that, −0.01 comes from the electrons with the atoms held, and −0.01 from the atoms' shifts.", "A plate's most nearly longitudinal thickness vibration has a coupling k² of under 0.1%, however the plate is cut. A shear thickness vibration's k² is up to 0.2%, with the normal along (x, y, z) = (0.00, 0.68, 0.73). Its motion is along (x, y, z) = (1.00, 0.00, 0.00), with an e of 0.07 C/m² in size and a stiffness at zero field of 39.9 GPa. The static permittivity along that normal is 6.6.", "In a film that its substrate holds in the plane, the transverse coefficient e₃₁,f, which is the charge on its faces for a stretch in the plane, is up to 0.09 C/m² in size, with the film's normal along (x, y, z) = (0.88, 0.35, 0.33). With that normal, e₃₁,f is +0.09 C/m² for a stretch along (x, y, z) = (−0.48, 0.62, 0.62), against −0.06 for one across that. Of the +0.09, +0.01 comes from the electrons with the atoms held, and +0.08 from the atoms' shifts, to which the vibration at 775 cm⁻¹ (75% O and 23% Cr, by kinetic energy) gives +0.12. The harvesting figure e₃₁,f²/ε is up to 0.10 GPa, with the normal along (x, y, z) = (0.86, 0.36, 0.37), where the film's relative permittivity is 8.1.", "In size, the largest longitudinal d is 0.2 pC/N, along (x, y, z) = (0.58, 0.58, 0.58). The largest voltage coefficient g of a plate with electrodes on its faces, which is d over the free crystal's permittivity, both along its normal, is 3.0 mV m/N, along (x, y, z) = (0.54, 0.59, 0.60). The largest shear coefficient of any cut is 2.4 pC/N in size, with the field along a, and the shear in the plane normal to the field. The crystal isn't polar, so an equal pressure on all sides gives no polarisation.", "No total e here reaches 0.1 C/m², and two programs' values can differ by 0.02 C/m², so e and the figures that follow from it are rough.", "For comparison, the crystal was relaxed again and calculated wholly in PBEsol, with a U of 2.8 eV on Cr. Its volume there is 0.2% larger. Its gap on the k-mesh is then 0.53 eV. That gives a largest longitudinal e of 0.04 C/m² and d of 0.4 pC/N. That relaxation, and any run in PBEsol with phonons or Berry phases, count in this record's times, but not in its values.", "The remaining notes are on the crystal's structure and ground state.", "The crystal's relaxation began in space group Pnma with 32 atoms in the primitive cell, and didn't keep that symmetry.", "The crystal lies 6 meV per atom above another structure of this formula, one from the Materials Project in space group Pmn2_1.", "In our tests on oxides of tetravalent or pentavalent Cr, so narrow a gap in r²SCAN with a U was typically a quarter of HSE06's. So it may be several times too narrow, though the only one that we could set against measurement was too wide."]}, "run_times": {"this_property": ["r²SCAN+U finite-difference Γ-point phonons with their ground state (32 atoms, 120 k-points, spin-polarised): 32 min on 16 vCPUs (AMD EPYC).", "r²SCAN+U single point with Berry-phase polarisation, 56 runs (32 atoms, spin-polarised): from 57 s (192 k-points) to 2.4 min (360 k-points) on 16 vCPUs (AMD EPYC), summing to 87 min.", "HSE06 single point (32 atoms, 24 k-points, spin-polarised): 14 min on 16 vCPUs (AMD EPYC).", "HSE06 DFPT permittivity and Born charges with their ground state (32 atoms, 24 k-points, further k-points of its own for the field's response, spin-polarised): 6.1 min on 32 vCPUs (AMD EPYC).", "PBEsol+U single point, 2 runs (32 atoms, 36 k-points, spin-polarised): 37 to 44 s each on 4 vCPUs (AMD EPYC).", "PBEsol+U single point (32 atoms, 128 k-points, spin-polarised): 32 s on 16 vCPUs (AMD EPYC).", "PBEsol+U search for the lowest filling of the orbitals (32 atoms, 8 k-points, spin-polarised, light settings): 3.4 min on 4 vCPUs (AMD EPYC).", "PBEsol+U relaxation, 2 runs (32 atoms, spin-polarised): 21 s (120 k-points, 2 steps) and 55 s (60 k-points, 8 steps) on 16 vCPUs (AMD EPYC).", "PBEsol+U single point with band energies, 2 runs (32 atoms, 120 k-points, spin-polarised): 30 s (bands at 17 k-points) and 49 s (bands at 90 k-points) on 16 vCPUs (AMD EPYC).", "PBEsol+U DFPT Γ-point phonons, permittivity and Born charges with their ground state (32 atoms, 120 k-points, further k-points of its own for the field's response, spin-polarised): 17 min on 16 vCPUs (AMD EPYC).", "PBEsol+U single point with Berry-phase polarisation, 7 runs (32 atoms, 360 k-points, spin-polarised): 52 s to 2.1 min each on 16 vCPUs (AMD EPYC), summing to 10 min.", "Together these used 47 vCPU-hours."]}}